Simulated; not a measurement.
{"formula": "SrCaPt10", "space_group": "Pmmm", "property": "relaxed structure and formation energy", "method": {"name": "r²SCAN", "program": "our DFT code", "known_error": "On alloys and other crystals with few anions or none in our tests, it missed measured formation enthalpies by 0.05 eV per atom and volumes by 1.5% on average. Its competing phases and elements may have used any of our builds. Put on one zero, their energies agreed within 0.13 meV per atom in nine of ten, but about one magnetic run in fifty ended in another state."}, "notes": ["A learned potential took the relaxation's first steps, and DFT finished it. No distortion of lower symmetry was looked for, except any that an order of spins or orbitals brings, so the crystal may be unstable against one.", "The values with spin–orbit coupling rest on a further run, with no atom moved. All the others leave it out. In our tests on six compounds, our DFT code and VASP differed by 0.01 eV per atom on average in the coupling's effect on the formation energy.", "The hull is built from a list of measured and predicted phases of these elements, in the same method. Most of those were relaxed by a learned potential and then loosely by DFT, which in a few left the potential's cell as it was.", "In our tests the cohesive energies of 22 transition metals missed by 0.4 eV per atom on average, and a compound carries its elements' errors in proportion.", "The states at the Fermi level are averaged over about 0.1 eV.", "A label such as Pt1 counts that element's sites, in the structure's order.", "The formation energy is relative to fcc Sr (ferromagnetic in r²SCAN, unlike the real metal; the moments lower that metal by about 8 meV per Sr atom), fcc Ca and fcc Pt.", "Our list of phases has no other structure of this formula, so none was compared."], "values": {"formation_energy_eV_per_atom": -0.593, "energy_above_hull_meV_per_atom": 2, "cohesive_energy_eV_per_atom": 5.65, "band_gap_eV": 0.0, "states_at_fermi_level_per_eV_per_atom": 0.54, "unenhanced_sommerfeld_coefficient_mJ_per_K2_per_mol_of_atoms": 1.27, "density_g_per_cm3": 15.62, "volume_Å3_per_atom": 18.41, "magnetic_order": "none", "formation_energy_with_spin_orbit_eV_per_atom": -0.568, "band_gap_with_spin_orbit_eV": 0.0, "states_at_fermi_level_with_spin_orbit_per_eV_per_atom": 0.52, "dimensions_of_bonding": 3, "is_polar": false, "nearest_neighbours_Å": {"Pt–Pt": 2.66, "Ca–Pt": 3.08, "Sr–Pt": 3.14}, "neighbours": {"Sr": "18 Pt at 3.14 to 3.49 Å", "Ca": "18 Pt at 3.08 to 3.47 Å", "Pt1": "8 Pt (4 at 2.66 and 4 at 2.69 Å) and 4 Ca at 3.47 Å [distorted icosahedron]", "Pt2": "8 Pt (4 at 2.71 and 4 at 2.72 Å) and 4 Sr at 3.47 Å [icosahedron]", "Pt3": "9 Pt (6 at 2.66 to 2.69 and 3 at 3.04 to 3.12 Å), 2 Ca at 3.10 Å and 1 Sr at 3.16 Å", "Pt4": "9 Pt (6 at 2.68 to 2.71 and 3 at 3.12 to 3.21 Å), 1 Ca at 3.08 Å and 2 Sr at 3.14 Å", "Pt5": "8 Pt at 2.68 to 2.72 Å, 2 Ca at 3.46 Å and 2 Sr at 3.49 Å [icosahedron]"}, "lowest_mixture_of_other_formulas": [{"formula": "CaPt5", "space_group": "P6/mmm", "share_of_atoms": 0.5, "formation_energy_eV_per_atom": -0.589, "structure_is_from": "the Materials Project"}, {"formula": "SrPt5", "space_group": "P6/mmm", "share_of_atoms": 0.5, "formation_energy_eV_per_atom": -0.601, "structure_is_from": "the Materials Project"}], "energy_above_that_mixture_meV_per_atom": 2}, "structure": {"cell": {"a": 4.37, "b": 5.402, "c": 9.36}, "sites": [["Sr", "1a", 0, 0, 0], ["Ca", "1g", 0, 0.5, 0.5], ["Pt", "1d", 0.5, 0, 0.5], ["Pt", "1f", 0.5, 0.5, 0], ["Pt", "2q", 0, 0, 0.3374], ["Pt", "2r", 0, 0.5, 0.1715], ["Pt", "4v", 0.5, 0.2506, 0.252]], "relaxed_in": "r²SCAN", "before_relaxation": {"source": "a calculated one from the Alexandria database", "space_group": "Pmmm", "cell": {"a": 4.407, "b": 5.457, "c": 9.405}, "sites": [["Sr", "1a", 0, 0, 0], ["Ca", "1g", 0, 0.5, 0.5], ["Pt", "1d", 0.5, 0, 0.5], ["Pt", "1f", 0.5, 0.5, 0], ["Pt", "2q", 0, 0, 0.3378], ["Pt", "2r", 0, 0.5, 0.171], ["Pt", "4v", 0.5, 0.2505, 0.2518]]}}, "notes_on_the_results": {"notes": ["The relaxed crystal is itself among the listed phases, one from Alexandria.", "No lower state came from starting with parallel spins."]}, "run_times": {"relaxation_and_ground_state": ["The learned potential PET-MAD, first guess at the structure, which DFT may not use (12 atoms): 12 s on 4 vCPUs (AMD EPYC).", "Our DFT code, r²SCAN single point, 5 runs (12 atoms): from 15 s (144 k-points, light settings) to 36 s (392 k-points) on 4 vCPUs (AMD EPYC), summing to 2.0 min.", "Our DFT code, r²SCAN relaxation, 2 runs (12 atoms): 11 s (180 k-points, 4 steps) and 19 s (392 k-points, 5 steps) on 16 vCPUs (AMD EPYC).", "Our DFT code, r²SCAN single point with band energies (12 atoms, 210 k-points, bands at 195 k-points): 17 s on 16 vCPUs (AMD EPYC).", "Our DFT code, r²SCAN single point with density of states (12 atoms, 108 k-points, 864-point k-mesh for the density of states): 17 s on 16 vCPUs (AMD EPYC).", "Our DFT code, r²SCAN+SOC single point with density of states (12 atoms, 108 k-points, 864-point k-mesh for the density of states): 57 s on 16 vCPUs (AMD EPYC).", "Together these used 41 vCPU-minutes."]}}